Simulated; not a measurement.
{"formula": "Sr6Co(CN2)2N3", "space_group": "P2_12_12", "property": "altermagnetism and spin splitting", "method": {"name": "r²SCAN", "program": "dft", "known_error": "Its classing of a given order agreed with a second analysis for all 137 antiferromagnets in our tests, so it is as sure as the calculated order and structure."}, "notes": ["The remaining notes are on the crystal's structure and ground state.", "r²SCAN can choose the wrong magnetic order, or give one to a crystal that really has none."], "caution": "The crystal's structure or ground state is in some doubt; see the notes after the results.", "structure": {"cell": {"a": 9.853, "b": 14.619, "c": 3.856}, "sites": [["Sr", "4c", 0.0723, 0.3897, 0.4384], ["Sr", "4c", 0.0936, 0.8377, 0.9936], ["Sr", "4c", 0.2453, 0.559, 0.9385], ["Co", "2a", 0, 0, 0.5223], ["C", "4c", 0.2294, 0.2213, 0.6864], ["N", "2b", 0, 0.5, 0.9333], ["N", "4c", 0.136, 0.2498, 0.8688], ["N", "4c", 0.1659, 0.947, 0.5259], ["N", "4c", 0.1687, 0.694, 0.4675]], "relaxed_in": "r²SCAN", "starting_structure": "a calculated one from the Materials Project"}, "values": {"is_altermagnet": false, "largest_spin_moment_within_a_sphere_μB": 1.59, "best_other_order_less_best_altermagnet_meV_per_magnetic_atom": -8.3}, "ground_state": {"method": "r²SCAN", "program": "dft", "energy_above_hull_meV_per_atom": 0, "magnetic_order": "antiferromagnetic"}, "notes_on_the_results": {"notes": ["In the calculated order, spins are opposed in all of the Co–Co pairs at 3.86 Å. The real crystal's pattern can be another.", "It isn't an altermagnet, since a translation takes one spin's atoms to the other's, which makes the two spins' bands the same at every k-point. Of the orders that were searched, the best altermagnet lies 8.3 meV per Co higher. That compares the best order of each sort on the structure and k-points of the search's rougher runs, and so leaves out what each gains by relaxing.", "The remaining notes are on the crystal's structure and ground state.", "Without a U, the gap in r²SCAN of a compound with moments on an open d shell can be several times too narrow."]}}